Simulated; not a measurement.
{"formula": "VFeCoGe", "space_group": "F-43m", "property": "magnetocrystalline anisotropy and orbital moments", "method": {"name": "r²SCAN with spin–orbit coupling, by second variation with a local stand-in for r²SCAN's exchange–correlation kernel in the spins' response", "program": "dft", "known_error": "We haven't tested its orbital moments against measurements."}, "notes": ["Orbital moments are means over a site's atoms, within atomic spheres, in second variation, and positive where parallel to the atom's spin.", "The finest k-mesh has 729 points, with 39 empty bands and a smearing of 0.1 eV.", "The remaining notes are on the crystal's structure and ground state.", "r²SCAN puts the magnetic metals Cr, Fe and Co too low in energy beside many of their compounds, so one that has been made can seem unstable, most of all where that element is among its competing phases.", "r²SCAN can give a metal moments that are too large, or that the real one lacks, and can choose the wrong order."], "structure": {"cell": {"a": 5.714}, "sites": [["V", "4a", 0, 0, 0], ["Fe", "4c", 0.25, 0.25, 0.25], ["Co", "4d", 0.75, 0.75, 0.75], ["Ge", "4b", 0.5, 0.5, 0.5]], "relaxed_in": "r²SCAN", "starting_structure": "a calculated one from the Materials Project"}, "values": {"anisotropy_constant_MJ_per_m3": null, "spin_magnetisation_T": 0.5, "orbital_moments_μB": {"spins along a": {"V": -0.007, "Fe": 0.003, "Co": 0.028}}}, "measured": ["Measured on CoFeVGe (alloy, Im-3m): saturation moment per atom 0.4481 μB (100 K, magnetization isotherm to 3 T)."], "ground_state": {"method": "r²SCAN", "program": "dft", "energy_above_hull_meV_per_atom": 112, "magnetic_order": "ferromagnetic"}, "notes_on_the_results": {"notes": ["Spin–orbit coupling is added to the collinear state by second variation. In r²SCAN the spin moments within atomic spheres are V −0.13, Fe 1.13, Co 1.21 μB.", "The crystal and its order are cubic, so to second order in the coupling no direction is favoured. The fourth-order constant that is left isn't calculated. In a metal it is usually some hundredths of a MJ/m³, but can be much more where an atom has a large orbital moment."]}, "run_times": {"this_property": ["r²SCAN single point with force-theorem magnetic anisotropy (4 atoms, 9×9×9 k-mesh, spin-polarised): 28 s on 4 vCPUs (AMD EPYC)."]}}